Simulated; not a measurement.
{"formula": "Sr5SnTe6", "space_group": "C2/m", "property": "lattice thermal conductivity", "of": {"temperature_K": 600}, "method": {"name": "the phonons' Boltzmann equation with three-phonon, four-phonon and isotope scattering, and wave-like tunnelling between branches, on forces from r²SCAN+rVV10", "program": "The DFT code, phono3py 4.13 and FourPhonon 1.3, with our own scripts for the force constants", "known_error": "In our tests near 300 K, some in PBEsol, crystals that were too anharmonic for this method or had imaginary modes came out at 0.3 to 4 times the measured value."}, "notes": ["The crystal is taken as perfectly ordered, and any mixing of its elements on one kind of site, as in a solid solution, would usually lower the conductivity, and greatly if their masses differ widely.", "An element's sites are numbered in the order in which the structure lists them.", "Wavevectors q are in the reciprocal axes of the conventional cell. After ≡ comes the shortest equivalent one.", "The values leave out spin–orbit coupling.", "The remaining notes are on the crystal's structure and ground state.", "The gap in r²SCAN+rVV10 is typically 20 to 30% too narrow, by our tests."], "caution": "Some of these results are doubtful; see the notes after them.", "structure": {"cell": {"a": 8.113, "b": 14.05, "c": 8.114, "beta": 109.47}, "sites": [["Sr", "2a", 0, 0, 0], ["Sr", "4g", 0, 0.333, 0], ["Sr", "4h", 0, 0.1665, 0.5], ["Sn", "2d", 0, 0.5, 0.5], ["Te", "4i", 0.2551, 0, 0.7461], ["Te", "8j", 0.2456, 0.3364, 0.7462]], "relaxed_in": "r²SCAN+rVV10", "starting_structure": "a calculated one from the Alexandria database"}, "values": {"conductivity_W_per_m_K": null}, "ground_state": {"method": "r²SCAN+rVV10", "program": "dft", "energy_above_hull_meV_per_atom": 24, "magnetic_order": "none"}, "notes_on_the_results": {"notes": ["The conductivity isn't settled, since in displacements as large as thermal motion's at 600 K the cubic forces are 31.5% of the harmonic ones, and we trust force constants of the lattice at rest only up to 30%. Its phonons' widths are on average 5.4% of their frequencies. The fitted force constants give no imaginary phonon.", "The solution itself came to 1.56 W/(m K), as a mean over directions. That and the figures below may be far off, and count as no values. In our tests, crystals that were too anharmonic mostly came out at 0.4 to 0.9 times their measured conductivities, but CuI at 4 times. The force constants were fitted to the forces in 118 randomly displaced supercells, with Born charges found by perturbation theory with r²SCAN.", "By direction, the solution came to 1.57 W/(m K) along a, 1.55 along b and 1.60 along c, and its principal values are 1.48, 1.55 and 1.64. The lowest lies 31° from the normal to b and c.", "The heat capacity is 1.13 MJ/(m³ K). In displacements as large as classical thermal motion's, the cubic forces are 31% of the harmonic ones. The strongest bonds set that figure, which says little of a loosely held atom. Over all the modes, most of which carry little heat, the phonons' widths are on average 5.4% of their frequencies, and would be 2.1% without four-phonon scattering. Four-phonon collisions make 27% of the scattering of those that carry the heat.", "Half of the heat is carried by phonons below 37 cm⁻¹, and nine tenths below 92, in a spectrum that reaches 164. Half is carried by free paths of over 15 nm, in modes that hold 2.3% of the heat capacity. Half is carried by phonons that are faster than 1.7 km/s, and half by those that live longer than 7.2 ps. These medians follow whichever modes still carry the heat, so more scattering can raise them.", "By frequency, in steps of 20 cm⁻¹ from zero, the shares of the heat are 21, 36, 20, 6, 11 and 3%, with 3% above 120. By branch, counted from the lowest at each wavevector, the first 6 carry 38, 19, 13, 2, 2 and 1%, and the other 30 together 24%.", "These are the 8 modes with the largest shares of the heat on this mesh of 810 wavevectors, each with its number of equivalent wavevectors, its frequency, speed and lifetime, and their joint share: branch 1 at q = (0, 1/5, 0), ×2, 8 cm⁻¹, 1.7 km/s, 230 ps, 2.4%; branch 2 at q = (1/9, 0, −1/9), ×2, 10 cm⁻¹, 1.7 km/s, 170 ps, 1.7%; branch 1 at q = (1/9, 1/5, 0), ×4, 12 cm⁻¹, 1.8 km/s, 83 ps, 1.6%; branch 1 at q = (0, 1/5, 1/9), ×4, 12 cm⁻¹, 1.8 km/s, 77 ps, 1.5%; branch 1 at q = (1/9, 0, −1/9), ×2, 9 cm⁻¹, 1.6 km/s, 160 ps, 1.5%; branch 3 at q = (1/9, 0, 0), ×2, 16 cm⁻¹, 3.4 km/s, 25 ps, 1.0%; branch 3 at q = (0, 0, 1/9), ×2, 16 cm⁻¹, 3.4 km/s, 25 ps, 1.0%; branch 1 at q = (1/9, 1/5, 1/9), ×4, 16 cm⁻¹, 1.6 km/s, 69 ps, 0.9%. The modes nearest Γ also stand for the longer waves that the mesh misses, so their shares, and those of the lowest frequencies, depend on the mesh. The four-phonon rates are sampled at random, so the lifetime and share of a mode that is scattered mostly that way can be far off.", "It would be 53% higher without four-phonon scattering, the same with one isotope of each element, and the same by relaxation times, which treat every collision as resisting the flow. Tunnelling between modes gives 23% of it, or 0.35 W/(m K), which is left out of the shares of the heat above. Our own correction for the longest sound waves, which phono3py's mesh samples poorly, gives 6% of the conductivity. In grains of 100 nm, whose walls scatter every phonon, it is 1.31 W/(m K), or 84% as much. That includes 0.35 W/(m K) of tunnelling, which was calculated again with the walls' scattering added to the modes' widths. Of the heat in those grains, tunnelling aside, half is carried below 42 cm⁻¹ and nine tenths below 96, and the lowest three branches carry 64%. With tunnelling, the conductivity within such a grain is 1.33 W/(m K) along a, 1.27 along b and 1.35 along c. Tunnelling isn't calculated again for the mean values without four-phonon scattering and with one isotope of each element, but is held at 0.35 W/(m K).", "By the fitted force constants, the lowest optical mode at Γ is 58 cm⁻¹, with 47% of its kinetic energy on Sn, 37% on Te (34% on Te2) and 16% on Sr; and the lowest mode of the waves that double the cell, at the zone-boundary point q = (1, 0, 0) ≡ (0, 1, 0), is 38 cm⁻¹, with 59% of its kinetic energy on Te (59% on Te2) and 41% on Sr (21% on Sr3 and 20% on Sr2). Under 40 cm⁻¹ the fit can be off by tens of cm⁻¹, and can hide a weak instability. A mode can be low because its atoms are heavy, so these shares needn't show which atom is held most loosely.", "At 600 K its phonons are strongly damped. Heat then also shifts their frequencies, which is left out, and can change the value by a third or more. This cell is nearly made up of copies of a smaller one, whose branches it folds together, so tunnelling's share isn't settled. In our test, on structures that a learned potential relaxed and with its forces, practically pure MgO, Si and AlN in cells of 16 to 64 atoms got 11 to 25% less conductivity than in their own cells, and up to 22% of it counted as tunnelling, against under 1%.", "A separate calculation of its harmonic spectrum, by frozen waves, found no imaginary mode at its own wavevectors."]}, "run_times": {"this_property": ["Drawing of randomly displaced supercells: 1 s on 4 vCPUs (AMD EPYC).", "r²SCAN+rVV10 single point, 122 runs: from 6 s (36 atoms, 4 k-points) to 49 s (60 atoms, 12 k-points) on 16 vCPUs (AMD EPYC), summing to 33 min.", "r²SCAN DFPT permittivity and Born charges with their ground state (12 atoms, 32 k-points, further k-points of its own for the field's response): 37 s on 16 vCPUs (AMD EPYC).", "phono3py and FourPhonon, phonon Boltzmann transport with three-phonon scattering and randomly sampled four-phonon processes, after a fit of force constants to given forces (12 atoms, 810 three-phonon q-points): 6.8 min on 16 vCPUs (Intel Xeon).", "Together these used 11 vCPU-hours."]}}